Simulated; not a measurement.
{"reaction": "[AlF₂(H₂O)₄]⁺ + F⁻ ⇌ [AlF₃(H₂O)₃] + H₂O", "what": "Binding of F⁻, to give Al(III) with 3 × fluoride, at a net charge of 0", "ligand": {"name": "fluoride", "as_a_neutral_molecule": "HF", "SMILES_without_its_movable_protons,_and_with_its_donors_numbered": "[F-:1]"}, "about": "An equilibrium in water at 25 °C and infinite dilution, of the sort that decides what wet etches, cleans and polishes dissolve and keep in solution. A complex here has one central atom, and is given in its lowest form found, with whatever number of bound waters that has. Ions and ligands are crossed to fill series, so many of these species would really precipitate, polymerise or react further, or form too slowly to be seen, and none of that is considered.", "series": ["Binding of F⁻, to give M(III) with 3 × fluoride, at a net charge of 0", "Binding of L, with a charge of −1, to give Al(III) with 3 × L, at a net charge of 0", "Binding of F⁻, to give Al(III) with n × fluoride, at a net charge of +3 − n"], "method": {"solvent": "There are two models of the water, both inside a continuum. The fuller one gives each solute 12 explicit outer waters, beyond any that are bound to its centre. The other has no outer waters. The continuum has no hydrogen bonds, and hydrates small or highly charged ions too weakly, so without outer waters a reaction that neutralises charge is often too favourable by many powers of ten.", "structures": "The learned potential OrbMol-v2, with a cheap continuum and corrections from DFT, searched the number of bound waters, the donors, the protons' places, the shape and the conformation. The lowest forms were then relaxed in B3LYP-D4 by PySCF, in C-PCM water with SMD's radii, with def2-SVP on H to F, def2-TZVP on heavier atoms (less the main groups' f functions), and diffuse functions on N, chalcogens and halogens. They were ranked by their free energy in ωB97M-V, the main method, less 8 kJ/mol for each bound water, which is our estimate of its gain from outer waters. The lowest was given outer waters, as were any close second and any likely form with one or two more bound waters, which may last only among outer ones. The lowest of those was then taken, by that method and the potential's vibrations, or by DFT's own where those were in doubt. It's used in every method. The model with no outer waters uses the form from which that cluster was begun, which needn't be its own lowest. Except under its clusters, a species is described below as it is with no outer waters.", "outer_waters": "The learned potential searched about 250 arrangements of the outer waters on that form, and B3LYP-D4 relaxed the whole of the likeliest cluster in which the solute keeps its protons and ligands. Its vibrations are from one-sided differences of DFT's forces, less the potential's estimate of their anharmonic error. A solute X has the chemical potential of X(H₂O)₁₂, less that of (H₂O)₁₂ at a twelfth of the liquid's concentration. One minimum so stands for the liquid's many arrangements. Bound waters may come off as it relaxes, which leaves more than 12 outer ones, and those further ones are subtracted at water's own chemical potential. The solute's conformation isn't searched again among the waters, so it may keep an inner hydrogen bond that they would really open. A free ligand, or an ion with only water's ligands, usually has the mean of two or three independent searches. Any CCSD(T) value with outer waters is ωB97M-V's, plus what CCSD(T) changes in the reaction without them, in which each proton is for this counted as H₃O⁺ less H₂O. There is none if a species has another form among the waters.", "free_energies": "All methods share the terms for nuclear motion: a rigid rotor with B3LYP-D4's unscaled harmonic vibrations, from differences of its forces, with Grimme's free-rotor entropy for modes under about 100 cm⁻¹. Small imaginary wavenumbers, which waters' nearly free turns often give, count as real. The terms include the spin's multiplicity and the symmetry number, which for a complex and its clusters is that of its donors on the nearest ideal polyhedron, halved if it's chiral and its ligand isn't. A linear complex has the whole molecule's, if that is larger. Other forms, conformers and orbital degeneracy aren't counted. Solutes are at 1 mol/L, and water is the pure liquid.", "energies": "Final energies are single points by PySCF, in the def2-TZVPD basis with density fitting, in SMD's continuum of water at 25 °C, with SMD18's radii for Br and I and at least 2 Å for each metal. Elements past Kr have def2's scalar-relativistic core potentials, and there is no other relativity, no spin–orbit coupling and no counterpoise correction. The second continuum is C-PCM, with 1.2 times the van der Waals radii (1.32 Å for H, and at least 2.4 Å for metals) and no surface tensions. The values in a vacuum are on the same structures. There most ions with two or more negative charges don't bind their last electrons, which only the basis holds in. CCSD(T) is a composite estimate of its basis limit in a vacuum, with ωB97M-V's solvation energy added: Hartree–Fock in quadruple zeta, MP2's correlation extrapolated from triple and quadruple zeta (both by PySCF), and Psi4's DLPNO-CCSD(T) less its local MP2 in triple zeta, with its normal cut-offs, but for a tight one on pairs and looser ones on triples. The bases are jun-cc-pV(n+d)Z for H, B to F and Al to Cl, cc-pwCVnZ for the d block, and aug-cc-pwCVnZ less its highest diffuse shell for the heavier p block, with core potentials from Cu on. The d block's outer cores and the heavier p block's d shells are correlated, and other cores are frozen. On 14 small reactions of ours, the local approximation was 0.014 eV (0.6% of their mean size) from canonical CCSD(T) on average, and at most 0.04 eV (3%), and bound every complex a little too weakly.", "water": "With outer waters, a water molecule's chemical potential is the step from (H₂O)₁₂ to (H₂O)₁₃, by the means of about 16 searches of each. Without them, it's that of one molecule in the continuum, at 55.34 mol/L.", "properties": "Charges, spins and Wiberg's bond orders are of ωB97M-V's orbitals in SMD, in intrinsic atomic orbitals that are built on the free atoms' Hartree–Fock orbitals. The frontier levels are that calculation's too, where the lowest empty one is often a diffuse state, and the dipole is about the centre of mass.", "tests": "Of 464 species that were searched again with twice the starts, 13 came out over 14 kJ/mol lower with outer waters, which is 2.5 powers of ten in a constant, and 13 as much higher. The largest fall was 25 kJ/mol. Of 925 searches of outer waters on ions that had several, 1 ended over 25 kJ/mol above their middle one, or the lower of two. Such a stray is left out, but wouldn't be noticed in a complex with a ligand, which nearly always has only one. In 189 reactions with no outer waters, ωB97M-V/def2-QZVPPD was 2.9 kJ/mol from the main method on average (4.2% of their free energies' mean size). In 189 reactions with no outer waters, ωB97M-V by Psi4 was 0.9 kJ/mol from the main method on average (1.3% of their free energies' mean size).", "runs": "The runs below include those on rival forms, whose warnings needn't apply to the forms that are used."}, "results": [{"model": "with 12 outer waters", "equation": "[AlF₂(H₂O)₄]⁺ + F⁻ ⇌ [AlF₃(H₂O)₃] + H₂O", "known_error": "Against 553 binding constants that were measured, or follow from measured constants, ωB97M-V's values with 12 outer waters were 2.5 powers of ten off on average (50% of their mean size), with a mean error of +1.8. The other methods' average misses were: PBE0-D3(BJ) 3.3, r²SCAN-D4 2.9, CCSD(T) 2.5 (on 131). Between like-charged cases that differ only in the ion or the ligand, the 2741 changes were off by 67% of their measured mean size, and 92% of the 1754 of a power of ten or more had the right sign. Within one oxidation state, the 2708 changes were off by 67% of their measured mean size, and 92% of the 1736 of a power of ten or more had the right sign. The check of ωB97M-V, whose marks were 2 powers of ten, 50% and 85%, was missed. For the 270 with a ligand that we class, like this one, as binding by one donor, the mean error was +0.3, with a standard deviation of 1.9. For the 47 with this case's charges, the mean error was +0.0, with a standard deviation of 2.1. For the 10 with this ion, the mean error was +3.8, with a standard deviation of 4.7. For the 44 with this ligand, the mean error was +0.1, with a standard deviation of 1.5.", "scatter": "Independent searches of one solute's outer waters scatter by about 6 kJ/mol, which here is a standard deviation of about 1.5 in the value.", "log₁₀ K of binding": {"ωB97M-V": 4.6, "PBE0-D3(BJ)": 3.9, "r²SCAN-D4": 3.8, "CCSD(T)": 6.1}, "agreement": "The 4 methods agree in sign, and span 2.3, or 50% of ωB97M-V's value. They share the structures and the model of the water, whose errors aren't in that spread."}, {"model": "with no outer waters", "equation": "[AlF₂(H₂O)₄]⁺ + F⁻ ⇌ [AlF₃(H₂O)₃] + H₂O", "known_error": "Against 553 binding constants that were measured, or follow from measured constants, ωB97M-V's values with no outer waters were 9.3 powers of ten off on average (185% of their mean size), with a mean error of +9.3. The other methods' average misses were: PBE0-D3(BJ) 10.0, r²SCAN-D4 10.1, LC-ωPBE-D3(BJ) 10.4, CCSD(T) 9.1 (on 188). Between like-charged cases that differ only in the ion or the ligand, the 2741 changes were off by 121% of their measured mean size, and 93% of the 1754 of a power of ten or more had the right sign. Within one oxidation state, the 2708 changes were off by 120% of their measured mean size, and 93% of the 1736 of a power of ten or more had the right sign. The check of ωB97M-V, whose marks were 2 powers of ten, 50% and 85%, was missed. For the 270 with a ligand that we class, like this one, as binding by one donor, the mean error was +6.9, with a standard deviation of 5.1. For the 47 with this case's charges, the mean error was +7.4, with a standard deviation of 4.2. For the 10 with this ion, the mean error was +20.4, with a standard deviation of 11.9. For the 44 with this ligand, the mean error was +14.4, with a standard deviation of 3.7.", "log₁₀ K of binding": {"ωB97M-V": 19.4, "PBE0-D3(BJ)": 19.3, "r²SCAN-D4": 20.2, "LC-ωPBE-D3(BJ)": 18.5, "CCSD(T)": 20.9}, "agreement": "The 5 methods agree in sign, and span 2.4, or 12% of ωB97M-V's value. They share the structures and the model of the water, whose errors aren't in that spread.", "in_another_continuum": {"ωB97M-V in C-PCM": 20.8}}], "free_energy's_parts_kJ_per_mol": {"ωB97M-V energy in a vacuum": -580.3, "ωB97M-V SMD solvation": 478.9, "B3LYP-D4 nuclear motion, with spin and symmetry": -9.6, "total with no outer waters": -111.0, "ωB97M-V change to the model with outer waters": 84.7, "total with 12 outer waters": -26.3}, "species": [{"species": "[AlF₂(H₂O)₄]⁺", "spin": "singlet", "coordination_number": 6, "shape": "octahedral", "opposite_each_other": ["F and F", "H₂O and H₂O", "H₂O and H₂O"], "bonds_to_the_centre": [{"donor": "F", "B3LYP-D4_lengths_Å": [1.733, 1.733], "ωB97M-V_bond_orders": [0.48, 0.48]}, {"donor": "H₂O", "B3LYP-D4_lengths_Å": [1.964, 1.965, 1.965, 1.969], "ωB97M-V_bond_orders": [0.33, 0.33, 0.33, 0.33]}], "ωB97M-V_charges_e": {"Al": 1.57, "F, on average": -0.7, "H₂O, on average": 0.21}, "most_positive_proton": {"on": "O", "ωB97M-V_charge_e": 0.448, "B3LYP-D4_bond_length_Å": 0.972}, "ωB97M-V_levels_eV": {"highest filled": -12.44, "lowest empty": 0.395}, "ωB97M-V_dipole_D": 2.98, "ωB97M-V_SMD_solvation_energy_kJ_per_mol": -337.4, "CCSD_T1_diagnostic": 0.0099, "B3LYP-D4_zero_point_energy_kJ_per_mol": 277.0, "symmetry_number": 8, "searched": {"relaxations by the learned potential": 264, "constitutions ranked by DFT": 10, "forms that DFT began to relax": 6}, "its_clusters_with_outer_waters": [{"hydrogen_bonds_given_to_the_outer_waters": 7, "hydrogen_bonds_taken_from_them": 4, "ωB97M-V_charge_on_them_e": 0.43, "B3LYP-D4_bonds_to_the_centre_Å": {"F": [1.786, 1.796], "H₂O": [1.908, 1.914, 1.935, 1.975]}, "ωB97M-V_chemical_potential_less_that_with_no_outer_waters_kJ_per_mol": -43.0}]}, {"species": "F⁻", "spin": "singlet", "ωB97M-V_most_negative_donor's_charge_e": -1.0, "ωB97M-V_levels_eV": {"highest filled": -10.196, "lowest empty": 3.901}, "ωB97M-V_dipole_D": 0.0, "ωB97M-V_SMD_solvation_energy_kJ_per_mol": -358.7, "CCSD_T1_diagnostic": 0.0207, "B3LYP-D4_zero_point_energy_kJ_per_mol": 0.0, "symmetry_number": 1, "its_clusters_with_outer_waters": [{"hydrogen_bonds_given_to_the_outer_waters": 0, "hydrogen_bonds_taken_from_them": 5, "ωB97M-V_charge_on_them_e": -0.36, "ωB97M-V_chemical_potential_less_that_with_no_outer_waters_kJ_per_mol": -73.5}, {"hydrogen_bonds_given_to_the_outer_waters": 0, "hydrogen_bonds_taken_from_them": 4, "ωB97M-V_charge_on_them_e": -0.35, "ωB97M-V_chemical_potential_less_that_with_no_outer_waters_kJ_per_mol": -68.4}, {"hydrogen_bonds_given_to_the_outer_waters": 0, "hydrogen_bonds_taken_from_them": 4, "ωB97M-V_charge_on_them_e": -0.33, "ωB97M-V_chemical_potential_less_that_with_no_outer_waters_kJ_per_mol": -70.5}]}, {"species": "[AlF₃(H₂O)₃]", "spin": "singlet", "coordination_number": 6, "shape": "octahedral", "opposite_each_other": ["F and F", "F and H₂O", "H₂O and H₂O"], "bonds_to_the_centre": [{"donor": "F", "B3LYP-D4_lengths_Å": [1.754, 1.755, 1.759], "ωB97M-V_bond_orders": [0.47, 0.47, 0.49]}, {"donor": "H₂O", "B3LYP-D4_lengths_Å": [1.994, 1.996, 2.048], "ωB97M-V_bond_orders": [0.31, 0.32, 0.29]}], "ωB97M-V_charges_e": {"Al": 1.55, "F, on average": -0.7, "H₂O, on average": 0.19}, "most_positive_proton": {"on": "O", "ωB97M-V_charge_e": 0.443, "B3LYP-D4_bond_length_Å": 0.972}, "ωB97M-V_levels_eV": {"highest filled": -11.848, "lowest empty": 0.497}, "ωB97M-V_dipole_D": 11.95, "ωB97M-V_SMD_solvation_energy_kJ_per_mol": -186.4, "CCSD_T1_diagnostic": 0.011, "B3LYP-D4_zero_point_energy_kJ_per_mol": 214.0, "symmetry_number": 2, "searched": {"relaxations by the learned potential": 352, "constitutions ranked by DFT": 12, "forms that DFT began to relax": 12}, "other_forms": [{"form": "[AlF₃(H₂O)₂]", "spin": "singlet", "shape": "trigonal bipyramidal", "donors": {"F": 3, "H₂O": 2}, "free_energy_above_it_with_no_outer_waters_kJ_per_mol": {"ωB97M-V": 2.3, "PBE0-D3(BJ)": -2.6, "r²SCAN-D4": 4.2, "LC-ωPBE-D3(BJ)": -0.5}}, {"form": "[AlF₃(H₂O)]", "spin": "singlet", "shape": "tetrahedral", "donors": {"F": 3, "H₂O": 1}, "free_energy_above_it_with_no_outer_waters_kJ_per_mol": {"ωB97M-V": 14.3, "PBE0-D3(BJ)": 6.0, "r²SCAN-D4": 19.3, "LC-ωPBE-D3(BJ)": 8.1}}], "B3LYP-D4_harmonic_wavenumbers_cm⁻¹": "52 100 132 148 152 170 219 230 241 256 300 305 307 323 385 393 434 456 511 602 618 639 646 737 1563 1579 1581 3746 3747 3752 3816 3817 3828", "B3LYP-D4_atoms_Å": "Al 0.000 0.000 0.000; F 0.021 1.714 -0.392; F 1.554 -0.021 0.812; F -1.557 -0.333 -0.738; O 0.896 -0.487 -1.713; O -0.026 -2.000 0.440; O -0.898 0.338 1.750; H 0.370 -0.996 -2.352; H 1.761 -0.927 -1.659; H -0.901 -2.416 0.504; H 0.476 -2.288 1.220; H -0.424 0.072 2.555; H -1.811 0.021 1.851", "its_clusters_with_outer_waters": [{"hydrogen_bonds_given_to_the_outer_waters": 6, "hydrogen_bonds_taken_from_them": 5, "ωB97M-V_charge_on_them_e": 0.23, "B3LYP-D4_bonds_to_the_centre_Å": {"F": [1.788, 1.797, 1.802], "H₂O": [1.951, 1.96, 1.962]}, "ωB97M-V_chemical_potential_less_that_with_no_outer_waters_kJ_per_mol": -38.2}], "the_first_cluster's_B3LYP-D4_atoms_Å": "Al 0.000 0.000 0.000; F 0.650 1.526 -0.667; F 1.558 -0.354 0.834; F -1.588 0.234 -0.807; O 0.610 -0.973 -1.589; O -0.652 -1.698 0.737; O -0.675 0.913 1.587; H 0.066 -1.760 -1.882; H 1.549 -1.278 -1.535; H -1.630 -1.802 0.869; H -0.247 -1.949 1.614; H -0.233 0.719 2.461; H -1.650 0.855 1.759; O -0.154 1.564 6.241; H -0.386 0.926 6.935; H -0.940 2.127 6.156; O 2.905 1.055 2.717; H 2.780 2.021 2.556; H 2.500 0.607 1.943; O 2.497 3.768 2.351; H 2.128 4.133 3.169; H 1.770 3.856 1.682; O 0.259 -2.287 3.185; H 1.123 -2.725 3.215; H 0.414 -1.378 3.544; O 0.514 3.894 0.477; H 0.701 4.543 -0.218; H 0.541 3.014 0.025; O -3.367 0.721 1.945; H -3.641 1.247 1.151; H -3.790 1.134 2.712; O 0.561 0.325 3.884; H 1.472 0.637 3.651; H 0.302 0.770 4.726; O -3.216 -1.764 -1.592; H -3.450 -2.038 -0.682; H -2.667 -0.967 -1.424; O -0.920 -3.012 -2.405; H -1.810 -2.686 -2.112; H -0.754 -3.806 -1.874; O -3.600 1.966 -0.443; H -4.333 1.688 -1.013; H -2.845 1.389 -0.699; O -3.320 -1.915 1.220; H -3.470 -1.006 1.577; H -3.557 -2.528 1.932; O 3.165 -1.646 -0.887; H 2.826 -1.156 -0.106; H 3.868 -1.087 -1.252"}], "run_times": ["a search by a learned potential (OrbMol-v2, with a cheap continuum), with single points by B3LYP-D4 in C-PCM water in PySCF, 3 runs (3 to 15 atoms): 18 to 118 s each on 8 vCPUs (AMD EPYC).", "relaxation of the likeliest forms by B3LYP-D4 in C-PCM water, in PySCF (15 atoms): 220 s on 8 vCPUs (Intel Xeon).", "a search by a learned potential (OrbMol-v2, with a cheap continuum), with single points and forces by B3LYP-D4 in C-PCM water in PySCF, 2 runs (13 to 15 atoms): 130 s each on 8 vCPUs (AMD EPYC, Intel Xeon).", "relaxation of the likeliest forms by B3LYP-D4 in C-PCM water, in PySCF, 3 runs (3 to 13 atoms): 17 to 416 s each on 4 vCPUs (AMD EPYC).", "vibrations by B3LYP-D4 in C-PCM water, in PySCF, 4 runs (3 to 13 atoms): 5 to 328 s each on 4 vCPUs (AMD EPYC).", "def2-TZVPD single points in PySCF, in four functionals in SMD water, and in ωB97M-V also in C-PCM and a vacuum, 10 runs (1 to 15 atoms): 8 to 225 s each on 4 vCPUs (AMD EPYC).", "vibrations by B3LYP-D4 in C-PCM water, in PySCF (15 atoms): 155 s on 16 vCPUs (AMD EPYC).", "a search of outer waters by a learned potential (OrbMol-v2, with a cheap continuum), 5 runs (37 to 51 atoms): 409 to 848 s each on 32 vCPUs (AMD EPYC).", "relaxation with outer waters by B3LYP-D4 in C-PCM water, in PySCF, 5 runs (37 to 51 atoms): 219 to 625 s each on 16 vCPUs (AMD EPYC).", "vibrations with outer waters by B3LYP-D4 in C-PCM water, in PySCF, 7 runs (37 to 51 atoms): 590 to 2,000 s each on 32 vCPUs (AMD EPYC, Intel Xeon).", "def2-TZVPD single points in PySCF, in three functionals in SMD water, 2 runs (49 to 51 atoms): 726 to 892 s each on 16 vCPUs (AMD EPYC).", "single point by B3LYP-D4 in C-PCM water, in PySCF (1 atoms): 10 s on 4 vCPUs (AMD EPYC).", "def2-TZVPD single points in PySCF, in three functionals in SMD water, 3 runs (37 atoms): 510 to 528 s each on 8 vCPUs (AMD EPYC)."]}